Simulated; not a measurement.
{"formula": "Ba8PdAu2Zn", "space_group": "P2/m", "property": "electric field gradients and quadrupole couplings", "method": {"name": "r²SCAN", "program": "our DFT code", "known_error": "These runs use our DFT code's usual PAW data, as the ground state did."}, "notes": ["The gradients are for atoms at rest. Vzz is the tensor's principal value of largest size. A coupling is the size of eQVzz/h, for the isotope's tabulated quadrupole moment Q (Stone, IAEA, INDC(NDS)-0833, 2021). A site's number counts its element's sites in the structure's order.", "Spin–orbit coupling is left out, which can move the gradients at and beside Au. In our tests it moved some heavy elements' by next to nothing, and Bi's in Bi₂Se₃ by over half.", "At Ba1, Ba2, Ba3, Pd and Zn, a coarser mesh of k-points may change the gradient by up to a quarter, or by 0.04 × 10²¹ V/m² where it is small.", "The gradients are those of the magnetic state, whose order, uneven filling of the orbitals or slight distortion can give a site a gradient or an asymmetry that the structure's symmetry forbids. Where it makes a site's atoms differ, the largest is given. An NQR line leaves out the hyperfine field of that order, which would split it.", "The remaining notes are on the crystal's structure and ground state.", "r²SCAN can give a metal moments that are too large, or that the real one lacks, and can choose the wrong order."], "caution": "Some of these results are doubtful; see the notes after them.", "values": {"sites": {"Ba1": {"Vzz_1e21_V_per_m2": -6.63, "asymmetry": 0.83, "isotope": "137Ba", "quadrupole_coupling_size_MHz": 37.8, "highest_NQR_line_MHz": 21.0}, "Ba2": {"Vzz_1e21_V_per_m2": 7.09, "asymmetry": 0.55, "isotope": "137Ba", "quadrupole_coupling_size_MHz": 40.5, "highest_NQR_line_MHz": 21.2}, "Ba3": {"Vzz_1e21_V_per_m2": 5.99, "asymmetry": 0.7, "isotope": "137Ba", "quadrupole_coupling_size_MHz": 34.2, "highest_NQR_line_MHz": 18.4}, "Pd": {"Vzz_1e21_V_per_m2": -2.83, "asymmetry": 0.44, "isotope": "105Pd", "quadrupole_coupling_size_MHz": 45.1, "highest_NQR_line_MHz": 13.1}, "Au": {"Vzz_1e21_V_per_m2": 1.96, "asymmetry": 0.79, "Vzz_axis": "along b", "isotope": "197Au", "quadrupole_coupling_size_MHz": 26.0, "highest_NQR_line_MHz": 14.3}, "Zn": {"Vzz_1e21_V_per_m2": 1.75, "asymmetry": 0.6, "isotope": "67Zn", "quadrupole_coupling_size_MHz": 5.17, "highest_NQR_line_MHz": 1.46}}}, "structure": {"cell": {"a": 7.707, "b": 9.752, "c": 7.857, "beta": 90.7}, "sites": [["Ba", "2m", 0.2766, 0, 0.6888], ["Ba", "2n", 0.2854, 0.5, 0.6773], ["Ba", "4o", 0.2169, 0.2354, 0.1806], ["Pd", "1a", 0, 0, 0], ["Au", "2l", 0.5, 0.2472, 0.5], ["Zn", "1b", 0, 0.5, 0]], "relaxed_in": "r²SCAN", "starting_structure": "a calculated one from the Alexandria database"}, "ground_state": {"method": "r²SCAN", "program": "our DFT code", "energy_above_hull_meV_per_atom": 40, "magnetic_order": "antiferromagnetic"}, "notes_on_the_results": {"notes": ["At Au, a coarser mesh of k-points changes the gradient by 10%.", "The gradient at Pd is what is left of large parts that cancel. In our repeats of gradients over 0.3 × 10²¹ V/m² that passed our other checks, our DFT code's and VASP's sizes differed by over a quarter at 3 of 36 sites of Pd.", "The gradient at Au is less sure than the known error says. Those of linear gold(I) were 11 to 38% too small, and those of square-planar gold(III) up to 1.9 mm/s off, most of all where the measured one is near zero.", "Where the asymmetry is near 1, Vzz's sign and axis say little."]}, "run_times": {"this_property": ["Our DFT code, r²SCAN single point with electric field gradients (24 atoms, 168 k-points, spin-polarised): 15 min on 16 vCPUs (Intel Xeon).", "Our DFT code, r²SCAN single point with electric field gradients on a coarser k-mesh as a check (24 atoms, 80 k-points, spin-polarised): 23 min on 16 vCPUs (Intel Xeon).", "Together these used 10 vCPU-hours."]}}